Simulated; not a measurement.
{"formula": "Cs3LiPu2Cl9", "space_group": "P-3m1", "property": "magnetic ordering temperature, exchange couplings and magnons", "method": {"name": "r²SCAN linear response, with a classical Monte Carlo", "program": "The DFT code and UppASD 6.0.2", "known_error": "Our tests had too few crystals with such spins to give its error, but a weak ferromagnet's temperature can be over ten times too high."}, "notes": ["These values belong to the calculated collinear order, which may well not be the real one, and another order would have others.", "The spins are turned slightly, with all the electrons free to relax, and the energy is mapped on E = −Σ J e·e over pairs of unit vectors, so a positive J favours parallel spins.", "The response is on a k-mesh of 192 points, with 162 empty bands and a smearing of 0.1 eV.", "The response leaves out the U with which the crystal was relaxed.", "The Curie–Weiss temperature is much rougher than an ordering temperature, and can have the wrong sign where couplings compete.", "The remaining notes are on the crystal's structure and ground state.", "In our tests, r²SCAN+U put plutonium's dihalides, Pu₂Cl₅ and Pu₂Br₅ 40 to 110 meV per atom below mixtures of the metal and the trihalide. That is doubtful, since a study of the phase diagram of Pu and PuCl₃ found no lower chloride (Los Alamos report LADC-5728).", "The ground state's moments on plutonium are the spins alone, without the orbital moments that spin–orbit coupling brings. The real moments on plutonium, and their order, may be quite different, and in many such metals they vanish.", "r²SCAN+U can choose the wrong magnetic order, or give one to a crystal that really has none."], "caution": "Some of these results are doubtful; see the notes after them.", "structure": {"cell": {"a": 7.665, "c": 9.431}, "sites": [["Cs", "1a", 0, 0, 0], ["Cs", "2d", "1/3", "2/3", 0.3436], ["Li", "1b", 0, 0, 0.5], ["Pu", "2d", "1/3", "2/3", 0.8145], ["Cl", "3e", 0.5, 0, 0], ["Cl", "6i", 0.1594, 0.8406, 0.6604]], "relaxed_in": "r²SCAN+U (U = 1 eV on Pu)", "starting_structure": "a calculated one from the Alexandria database"}, "values": {"curie_temperature_K": null}, "ground_state": {"method": "r²SCAN+U", "program": "dft", "energy_above_hull_meV_per_atom": 0, "magnetic_order": "ferromagnetic", "kind_of_order_is_decided_in_this_method": false}, "notes_on_the_results": {"notes": ["Because of the f moments of Pu, none of the figures below is given as a value.", "An oxide or a halide without a gap is often a false metal, whose couplings can be far from the real crystal's.", "In this calculation it is a metal. Its spins are Pu 5.51 μB, with what they induce around them. Spin–orbit coupling is left out, and the functional describes the f moments of Pu badly, so what follows may be far from the truth.", "The chief couplings in meV, each with the first atom's number of such neighbours: Pu–Pu +9.6 (2 at 5.64 Å), +0.6 (1 at 5.64 Å), +0.18 (1 at 7.40 Å), +0.06 (2 at 7.40 Å), +0.12 (2 at 7.66 Å), +0.04 (4 at 7.66 Å).", "All of one atom's couplings add up to: Pu +20.6 meV. The model fades them out between 7 and 14 Å, and each sum is of the faded ones, though the chief couplings are given whole. Pairs that the crystal's symmetry relates have different couplings in this order, which no Heisenberg model on a rigid lattice would give. One cause may be that the order strains the cell, so that the pairs' lengths differ from those listed by up to 0.02 Å. The couplings are therefore averaged for all but the magnons, and then add up to: Pu +20.6 meV.", "In the model this order is stable against every small turn, so no spiral, canting or other order lies lower.", "In a classical Monte Carlo (UppASD) it orders at 39 K, against 80 K in mean field. The Curie–Weiss temperature is +80 K.", "Magnons, by UppASD's linear spin-wave theory without anisotropy: their band is 15 meV wide, and the stiffness D of ħω = Dq² is 12 meV Å², the geometric mean of three principal values that run from 3.7 to 55. That is an exchange stiffness A of 0.11 pJ/m. The higher magnons would be broadened by the electrons' spin flips.", "The remaining notes are on the crystal's structure and ground state.", "The magnetic order is undecided, since the lowest states are too close to rank with confidence.", "An order of the f orbitals strains the crystal by up to 0.4% and shifts atoms by up to 0.02 Å, which is averaged out in the structure that is given.", "The ground state's Fermi level lies about 0.2 eV above a gap of about 0.9 eV, with 1 electron between them for every 15 atoms, and about 0.2 eV below a gap of about 0.5 eV, with 1 hole between them for every 15 atoms.", "The crystal comes out as a metal with its U, which suits insulators: a U favours moments, and an order of charges or orbitals that would open a gap can be missed."]}, "run_times": {"this_property": ["r²SCAN single point (15 atoms, 36 k-points, spin-polarised, light settings): 22 s on 16 vCPUs (Intel Xeon).", "r²SCAN single point with exchange couplings (15 atoms, 192 k-points, spin-polarised): 18 min on 32 vCPUs (Intel Xeon).", "UppASD, classical Heisenberg Monte Carlo temperature scan with the model's ground state and spin waves (2 spins and 53 couplings per cell, supercells of some thousands of spins): 40 s on 16 vCPUs (AMD EPYC).", "Together these used 9.9 vCPU-hours."]}}